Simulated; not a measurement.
{"formula": "ZrNi5P2", "space_group": "Immm", "property": "relaxed structure and formation energy", "method": {"name": "r²SCAN", "program": "dft", "known_error": "On compounds other than oxides and halides in our tests, it missed measured formation enthalpies by 0.06 eV per atom and volumes by 1.6% on average. Its competing phases and elements may have used any of our builds. Put on one zero, their energies agreed within 0.13 meV per atom in nine of ten, but about one magnetic run in fifty ended in another state."}, "notes": ["A learned potential took the relaxation's first steps, and DFT finished it. No distortion of lower symmetry was looked for, except any that an order of spins or orbitals brings, so the crystal may be unstable against one.", "The hull is built from a list of measured and predicted phases of these elements, in the same method. Most of those were relaxed by a learned potential and then loosely by DFT, which in a few left the potential's cell as it was.", "In our tests the cohesive energies of 22 transition metals missed by 0.4 eV per atom on average, and a compound carries its elements' errors in proportion.", "The states at the Fermi level are averaged over about 0.1 eV.", "A label such as Ni1 counts that element's sites, in the structure's order.", "The formation energy is relative to ω-Zr (lower in r²SCAN than its usual form), ferromagnetic fcc Ni and black P (measured enthalpies usually start from red P or else from white P, which lies higher).", "Our list of phases has no other structure of this formula, so none was compared.", "This is the lowest state found from 11 collinear starts."], "structure": {"cell": {"a": 3.578, "b": 6.382, "c": 8.511}, "sites": [["Zr", "2a", 0, 0, 0], ["Ni", "2d", 0.5, 0, 0.5], ["Ni", "8l", 0, 0.1923, 0.35], ["P", "4j", 0.5, 0, 0.2482]], "relaxed_in": "r²SCAN", "before_relaxation": {"source": "a calculated one from the Alexandria database", "space_group": "Immm", "cell": {"a": 3.605, "b": 6.475, "c": 8.548}, "sites": [["Zr", "2a", 0, 0, 0], ["Ni", "2d", 0.5, 0, 0.5], ["Ni", "8l", 0, 0.1916, 0.349], ["P", "4j", 0.5, 0, 0.2466]]}}, "values": {"formation_energy_eV_per_atom": -0.683, "energy_above_hull_meV_per_atom": 58, "cohesive_energy_eV_per_atom": 5.15, "band_gap_eV": 0.0, "states_at_fermi_level_per_eV_per_atom": 0.75, "unenhanced_sommerfeld_coefficient_mJ_per_K2_per_mol_of_atoms": 1.77, "density_g_per_cm3": 7.63, "volume_Å3_per_atom": 12.15, "magnetic_order": "none", "dimensions_of_bonding": 3, "is_polar": false, "nearest_neighbours_Å": {"Ni–P": 2.13, "Zr–P": 2.77}, "neighbours": {"Zr": "4 P at 2.77 Å, 14 Ni (8 at 2.95, 2 at 3.19 and 4 at 3.22 Å) and 2 Zr at 3.58 Å", "Ni1": "2 P at 2.14 Å (180° apart), 8 Ni at 2.52 Å and 2 Zr at 3.19 Å", "Ni2": "3 P (1 at 2.13 and 2 at 2.34 Å), 6 Ni at 2.45 to 2.58 Å and 3 Zr (2 at 2.95 and 1 at 3.22 Å)", "P": "7 Ni (2 at 2.13, 1 at 2.14 and 4 at 2.34 Å) and 2 Zr at 2.77 Å"}, "lowest_mixture_of_other_formulas": [{"formula": "ZrNi4P2", "space_group": "P4_2/mnm", "share_of_atoms": 0.875, "formation_energy_eV_per_atom": -0.846, "structure_is_from": "the Materials Project"}, {"formula": "Ni", "share_of_atoms": 0.125}], "energy_above_that_mixture_meV_per_atom": 58}, "notes_on_the_results": {"notes": ["Through its 4 P, Zr shares edges with 2 Zr and 4 Ni, and corners with 20 Ni. Through its 2 P, Ni1 shares corners with 4 Zr and 12 Ni (Ni–P–Ni 68 to 113°). Through its 3 P, Ni2 shares edges with 1 Zr and 3 Ni, and corners with 4 Zr and 12 Ni (Ni–P–Ni 68 to 136°)."]}, "run_times": {"relaxation_and_ground_state": ["The learned potential PET-OMat, first guess at the structure, which DFT may not use (8 atoms): 9 s on 4 vCPUs (Intel Xeon).", "r²SCAN single point, 11 runs (8 atoms): from 6 s (320 k-points, light settings) to 38 s (320 k-points, spin-polarised, light settings) on 4 vCPUs, summing to 3.3 min.", "r²SCAN single point, 8 runs (spin-polarised): from 11 s (8 atoms, 864 k-points) to 24 s (16 atoms, 180 k-points, light settings) on 16 vCPUs (AMD EPYC), summing to 2.3 min.", "r²SCAN relaxation, 2 runs (8 atoms, 432 k-points, spin-polarised, 6 steps): 21 to 22 s each on 16 vCPUs (AMD EPYC).", "r²SCAN single point with band energies (8 atoms, 576 k-points, bands at 356 k-points): 10 s on 16 vCPUs (AMD EPYC).", "Together these used 64 vCPU-minutes."]}}